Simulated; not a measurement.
{"formula": "MgBi2", "space_group": "C2/m", "property": "orbital make-up of the electronic states", "method": {"name": "r²SCAN+rVV10, with Löwdin's projections of the states", "program": "our DFT code", "known_error": "In our tests on 61 crystals, our DFT code and VASP agreed within 0.05 eV on a centre and 1 point on a share nine times in ten, but another choice of orbitals often changes a share by 10 to 60% of itself, and typically moves a centre by 0.1 eV, or by 0.3 for an early metal's d and 0.7 for a metal's p."}, "notes": ["Our DFT code projects the states on free atoms' orbitals, made orthogonal by Löwdin's method, and our own script averages over energy, so counts and shares are approximate.", "A shell's centre is the mean energy of the middle 80% of its filled states, over all its element's atoms, and its marks are the means around their 10% and 90% points. Its count includes its share of the bonds, so a formally empty shell has one too.", "Energies are from the Fermi level, and states are counted down to −17 eV. A shell may have gaps between its marks, so its centre is a mean and needn't be a level. Weight in a distant band can pull a mark far out, and the centre too.", "Densities of states are of both spins, and are converged to about 5%, except beside narrow peaks and in dips. Those at the Fermi level are averaged over about 0.1 eV, so beside a steep edge they take in its tail.", "The rest of the states lies in shells that aren't named, such as most elements' outer s, or in no orbital, as between the atoms. Most metals' empty p shells aren't projected on, so their neighbours' counts and shares take in part of that weight.", "These states are calculated without spin–orbit coupling, which would split Bi 6p."], "caution": "The crystal's structure or ground state is in some doubt; see the notes after the results.", "values": {"filled_shells": {"Bi 6s": {"electrons_per_atom": 1.9, "centre_eV": -10.96, "lower_mark_eV": -12.5, "upper_mark_eV": -6.6}, "Bi 6p": {"electrons_per_atom": 3.6, "centre_eV": -2.7, "lower_mark_eV": -5.9, "upper_mark_eV": -0.6}}, "states_at_the_fermi_level_per_eV_per_atom": 0.4, "mean_states_per_eV_per_atom_in_ranges_from_the_fermi_level": {"−1.5 to 0 eV": 0.49, "−0.3 to 0 eV": 0.39, "0 to 0.3 eV": 0.43, "0 to 1.5 eV": 0.43}, "shares_at_the_fermi_level_percent": {"Bi 6p": 84, "Bi 6s": 4, "the rest": 11}, "states_at_the_fermi_level_per_eV_per_atom_of_its_element": {"Bi 6s": 0.027, "Bi 6p": 0.51}}, "structure": {"cell": {"a": 11.635, "b": 3.388, "c": 9.862, "beta": 117.92}, "sites": [["Mg", "4i", 0.2116, 0, 0.1293], ["Bi", "4i", 0.1503, 0, 0.5685], ["Bi", "4i", 0.4819, 0, 0.154]], "relaxed_in": "r²SCAN+rVV10", "starting_structure": "a calculated one from the Materials Project"}, "ground_state": {"method": "r²SCAN+rVV10", "program": "our DFT code", "energy_above_hull_meV_per_atom": 125, "magnetic_order": "none"}, "notes_on_the_results": {"notes": ["Within 1.5 eV of the Fermi level the density of states, per eV and atom and averaged over about 0.1 eV, is highest (0.63) at −0.70 eV. Within 1.5 eV of the Fermi level it is lowest (0.34) at +0.55 eV.", "The remaining notes are on the crystal's structure and ground state.", "Another structure of this formula, one from the Materials Project in space group C2/m too but with its atoms arranged differently, lies 14 meV per atom below the crystal."]}, "run_times": {"this_property": ["Our DFT code, r²SCAN+rVV10 single point with density of states (6 atoms, 11×11×11 k-mesh, 21×21×21 k-mesh for the density of states): 1.9 min on 16 vCPUs (AMD EPYC)."]}}